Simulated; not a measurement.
{"formula": "NiRuP4", "space_group": "P2/m", "property": "optical response and colour of a metal", "method": {"name": "r²SCAN", "program": "dft", "known_error": "In our tests on 21 metals, its reflectance near 633 nm missed the measured one by 4 percentage points in the median, but by 19 to 28 in copper, TiN and AuAl₂, and in an earlier test by 38 in VN."}, "notes": ["The spectrum is that of independent particles, without local fields or spin–orbit coupling. The free electrons' damping isn't calculated, but taken as 0.1 eV. The transitions between bands are smeared by 0.1 eV, and their lifetimes, which would smooth peaks and dips, are left out.", "A reflectance is a flat surface's at normal incidence, and the colour is that of its mirror reflection in daylight. They and ε are means over polarisations. The film is free-standing and has that mean ε, and the sunlight is AM1.5G. The sphere is far smaller than the wavelength, and a value for a range is a mean over photon energy.", "These are the figures of the magnetic order that is given, and can change much with that order. The plasma energy and colour can be far off if the moments are false.", "The lowest plasmon is taken as the first energy at which ε₁ rises through zero with an ε₂ under 2, or under 5 if that zero is sharp. The strongest peak of energy loss can lie far higher. Over 8 eV ε₁ often grazes zero, so the plasmon can be many eV wide, and another zero could have counted. Its energy hasn't been tested against measurement."], "caution": "The crystal's structure or ground state is in some doubt; see the notes after the results.", "values": {"unscreened_plasma_energy_of_free_electrons_eV": 2.94, "least_unscreened_plasma_energy_over_polarisations_eV": 2.41, "polarisation_of_plasmon_and_onset": "in the direction in which the crystal conducts best", "lowest_plasmon_eV": 22.12, "interband_onset_eV": null, "reflectance_percent": {"450 nm": 50, "550 nm": 48, "633 nm": 45, "650 nm": 44}, "permittivity_at_633_nm": {"ε1": 19, "ε2": 13}, "interband_ε2": {"0.5 eV": 9.3, "0.75 eV": 10, "1 eV": 13, "1.25 eV": 14, "1.5 eV": 13, "2 eV": 14, "3 eV": 21, "5 eV": 13}, "colour_CIELAB": {"L*": 75, "a*": -1, "b*": -2, "C*": 3}, "sunlight_absorbed_by_an_opaque_piece_percent": 54, "daylight_through_a_10_nm_film_percent": 22, "width_of_hyperbolic_range_eV": 0.0, "absorption_of_a_small_sphere_in_water_um2_per_um3": {"400 to 700 nm": 7.4, "700 to 1350 nm": 3.5}, "mean_interband_ε2_from_800_to_2500_nm": 12}, "structure": {"cell": {"a": 4.844, "b": 3.1, "c": 5.71, "beta": 90.04}, "sites": [["Ni", "1a", 0, 0, 0], ["Ru", "1h", 0.5, 0.5, 0.5], ["P", "2m", 0.1663, 0, 0.6303], ["P", "2n", 0.3187, 0.5, 0.1198]], "relaxed_in": "r²SCAN", "starting_structure": "a guess, made by putting other elements into a structure that a learned potential had relaxed, and scaling its cell"}, "ground_state": {"method": "r²SCAN", "program": "dft", "energy_above_hull_meV_per_atom": 65, "magnetic_order": "ferromagnetic"}, "notes_on_the_results": {"notes": ["The free electrons' plasma energy is 2.94 eV (3.4 along b, 2.9 at 5° from a and 2.4 nearly perpendicular to the ab plane). The plasmon is given for light polarised in the direction in which the crystal conducts best. That polarisation's ε₁ first rises through zero at 0.70 eV, but with an ε₂ of 11 that is too damped to count as a plasmon. The lowest zero that is sharp, or has little loss, is the plasmon at 22.12 eV.", "Up to 8 eV, the mean ε₂ of the transitions between bands has local peaks of 14 at 1.2 eV, 22 at 2.8 eV and 19 at 4.0 eV. For light polarised in the direction in which the crystal conducts best, the ε₂ of the transitions between bands is already over 1 at 0.3 eV, the lowest energy that is looked at, so no onset is given. A clear window, in which it stays under 1 just above the plasmon, is looked for only where the plasmon lies under 5 eV.", "The absorption of a small sphere of it in water has no strong, clear peak between 0.5 and 5 eV, but rises to 40 μm² per μm³ by 5 eV. The sphere's plasmon needs ε₁ near −3.5 and a small ε₂.", "From 4.23 eV to 4.91 eV, ε₁ is negative for one polarisation and positive for another, and that is the widest of several such stretches. But to count as hyperbolic it has to be larger in size than ε₂ in both, and no such range is 0.05 eV wide. Within that stretch it comes nearest at 4.65 eV, where ε is −3.6 + 16i at 14° from c and 4.1 + 18i at 14° from a.", "The remaining notes are on the crystal's structure and ground state.", "DFT often gives a metal weak moments that the real one lacks, so this one's may not be real."]}, "run_times": {"this_property": ["r²SCAN single point with independent-particle optics (6 atoms, 924 k-points, 462-point k-mesh for the optics, 66 bands, k·p interpolation between the k-points, spin-polarised): 36 s on 16 vCPUs (AMD EPYC)."]}}